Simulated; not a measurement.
{"formula": "Sr3CuGe3", "space_group": "C2/m", "property": "Bader charges", "method": {"name": "r²SCAN, with Bader's analysis of the density", "program": "our DFT code", "known_error": "In our tests on over 100 crystals, our DFT code's and VASP's mean charges of an element differed by 0.01 e in the median, and by about 0.3 e at most, in perchlorates, where our DFT code's match a calculation with all the electrons."}, "notes": ["Sites are numbered by element in the order of the structure's list, and are given only where an element's atoms differ by 0.05 e or more.", "A Bader charge is not an oxidation state: in a salt it's usually smaller, and in an alloy it also counts how the atoms share the space.", "Our own script averages the atoms' charges, and gives any maximum of the density on a bond between two like atoms of a non-metal or metalloid to those atoms.", "Electrons between the atoms, as in an electride, count as an atom's unless the density has a maximum there."], "values": {"mean_charges_e": {"Sr": 1.34, "Cu": -0.42, "Ge": -1.2}, "charges_of_unlike_sites_e": {"Sr1": 1.32, "Sr2": 1.31, "Sr3": 1.4, "Ge1": -0.97, "Ge2": -1.36, "Ge3": -1.27}, "mean_basin_volumes_Å3": {"Sr": 20.7, "Cu": 21.9, "Ge": 33.5}}, "structure": {"cell": {"a": 11.479, "b": 4.523, "c": 15.063, "beta": 109.29}, "sites": [["Sr", "4i", 0.0477, 0, 0.2768], ["Sr", "4i", 0.1715, 0, 0.5785], ["Sr", "4i", 0.3093, 0, 0.8965], ["Cu", "4i", 0.4168, 0, 0.1287], ["Ge", "4i", 0.0526, 0, 0.94], ["Ge", "4i", 0.3426, 0, 0.2715], ["Ge", "4i", 0.4652, 0, 0.5745]], "relaxed_in": "r²SCAN", "starting_structure": "a calculated one from the Alexandria database"}, "ground_state": {"method": "r²SCAN", "program": "our DFT code", "energy_above_hull_meV_per_atom": 18, "magnetic_order": "none"}, "run_times": {"this_property": ["Our DFT code, r²SCAN single point with Bader charges (14 atoms, 288 k-points): 29 s on 16 vCPUs (AMD EPYC)."]}}